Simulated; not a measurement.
{"formula": "Na3(HSO4)(SO4)", "space_group": "P2_1/c", "property": "band gap", "method": {"name": "HSE06, without phonons or spin–orbit coupling, but for the values that name the coupling", "program": "dft"}, "notes": ["Coordinates of k are in the reciprocal axes of the conventional cell."], "values": {"band_gap_eV": 7.18, "gap_type": "direct", "valence_top_at": "Γ", "conduction_bottom_at": "Γ", "least_direct_gap_eV": 7.18, "band_gap_with_spin_orbit_eV": 7.18}, "structure": {"cell": {"a": 8.673, "b": 9.616, "c": 9.081, "beta": 108.7}, "sites": [["Na", "2a", 0, 0, 0], ["Na", "2d", 0.5, 0, 0.5], ["Na", "4e", 0.1129, 0.1556, 0.3715], ["Na", "4e", 0.2354, 0.0029, 0.7734], ["H", "4e", 0.3993, 0.7326, 0.3817], ["S", "4e", 0.1351, 0.679, 0.9043], ["S", "4e", 0.3593, 0.1922, 0.1424], ["O", "4e", 0.0361, 0.5923, 0.7734], ["O", "4e", 0.09, 0.673, 0.3733], ["O", "4e", 0.1125, 0.6326, 0.05], ["O", "4e", 0.2441, 0.1254, 0.006], ["O", "4e", 0.3108, 0.6626, 0.9187], ["O", "4e", 0.3402, 0.1426, 0.2869], ["O", "4e", 0.3474, 0.1555, 0.6268], ["O", "4e", 0.4668, 0.6496, 0.3534]], "relaxed_in": "r²SCAN", "starting_structure": "a measured one from the Crystallography Open Database"}, "ground_state": {"method": "r²SCAN", "program": "dft", "energy_above_hull_meV_per_atom": 0, "band_gap_eV": 6.02, "magnetic_order": "none"}, "notes_on_the_results": {"notes": ["The valence bands are as high at the zone-boundary point k = (0.5, 0, 0), to within 0.01 eV.", "Spin–orbit coupling doesn't change the gap in r²SCAN on this structure, and so is taken not to change HSE06's."], "on_the_method": {"known_error": "In our tests on 19 crystals other than halides to which it gave over 6 eV, HSE06 missed the measured gap, mostly an edge of absorption, by 0.65 eV on average, and was usually too narrow."}}, "run_times": {"this_property": ["HSE06 single point with band energies (56 atoms, 8 k-points, bands at 4 k-points): 37 s on 32 vCPUs (AMD EPYC).", "r²SCAN+SOC single point with band energies (56 atoms, 16 k-points, with a search for the band edges over many further k-points): 47 s on 16 vCPUs (AMD EPYC).", "Together these used 32 vCPU-minutes.", "Of these, the runs added for a study of the band edges with spin–orbit coupling (methods run: r²SCAN+SOC) used 13 vCPU-minutes.", "A calculation may also rest on runs that weren't added for it."]}}